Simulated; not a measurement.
{"formula": "KLuMo2O8", "space_group": "Pbcn", "property": "orbital make-up of the electronic states", "method": {"name": "r²SCAN, with Löwdin's projections of the states", "program": "our DFT code", "known_error": "In our tests on 61 crystals, our DFT code and VASP agreed within 0.05 eV on a centre and 1 point on a share nine times in ten, but another choice of orbitals often changes a share by 10 to 60% of itself, and typically moves a centre by 0.1 eV, or by 0.3 for an early metal's d and 0.7 for a metal's p."}, "notes": ["Our DFT code projects the states on free atoms' orbitals, made orthogonal by Löwdin's method, and our own script averages over energy, so counts and shares are approximate.", "A shell's centre is the mean energy of the middle 80% of its filled states, over all its element's atoms, and its marks are the means around their 10% and 90% points. Its count includes its share of the bonds, so a formally empty shell has one too.", "What a shell has below the lowest energy that is counted, as in the 2s bands of N, O and F, is left out, so its count can be short.", "Energies are from the valence-band top, and states are counted down to −12 eV, or −17 for K 3p. A shell may have gaps between its marks, so its centre is a mean and needn't be a level. Weight in a distant band can pull a mark far out, and the centre too.", "The shares of the highest filled and the lowest empty state are means over any states that are degenerate with them. Those within 0.3 eV can differ, since a flatter band nearby can outweigh that state.", "The rest of the states lies in shells that aren't named, such as most elements' outer s, or in no orbital, as between the atoms. Most metals' empty p shells aren't projected on, so their neighbours' counts and shares take in part of that weight.", "The d shell of Lu is wide enough to take in part of the neighbours' states, so its weight in the filled states can be too high.", "r²SCAN puts Lu's filled 4f levels too high, so their centre is too shallow.", "These states are calculated without spin–orbit coupling, which would split Lu 4f.", "The remaining notes are on the crystal's structure and ground state.", "In a wide-gap oxide of Ti, V, Nb, Ta, Mo or W, the gap in r²SCAN is typically 0 to 15% below the measured edge of absorption, by our tests."], "values": {"filled_shells": {"K 3p": {"electrons_per_atom": 6.0, "centre_eV": -10.9, "lower_mark_eV": -11.0, "upper_mark_eV": -10.8}, "Lu 5d": {"electrons_per_atom": 1.1, "centre_eV": -3.05, "lower_mark_eV": -4.6, "upper_mark_eV": -0.9}, "Lu 4f": {"electrons_per_atom": 14.0, "centre_eV": -1.7, "lower_mark_eV": -2.1, "upper_mark_eV": -1.2}, "Mo 4d": {"electrons_per_atom": 3.4, "centre_eV": -3.86, "lower_mark_eV": -4.7, "upper_mark_eV": -2.5}, "O 2p": {"electrons_per_atom": 4.8, "centre_eV": -2.13, "lower_mark_eV": -4.3, "upper_mark_eV": -0.5}}, "shares_within_0.3_eV_of_the_valence_band_top_percent": {"O 2p": 95, "Lu 4f": 2, "Mo 4d": 1, "Lu 5d": 1, "the rest": 2}, "shares_within_0.3_eV_of_the_conduction_band_bottom_percent": {"Mo 4d": 58, "O 2p": 32, "Lu 5d": 4, "the rest": 6}, "shares_of_the_highest_filled_state_percent": {"O 2p": 97, "Lu 4f": 1, "the rest": 1}, "shares_of_the_lowest_empty_state_percent": {"Mo 4d": 59, "O 2p": 26, "Lu 5d": 11, "the rest": 4}}, "structure": {"cell": {"a": 5.021, "b": 18.564, "c": 7.834}, "sites": [["K", "4c", 0, 0.2247, 0.25], ["Lu", "4c", 0, 0.9965, 0.25], ["Mo", "8d", 0.0216, 0.4007, 0.5088], ["O", "8d", 0.1038, 0.3144, 0.9855], ["O", "8d", 0.2361, 0.4046, 0.3301], ["O", "8d", 0.2431, 0.4083, 0.6865], ["O", "8d", 0.2467, 0.0337, 0.5034]], "relaxed_in": "r²SCAN", "starting_structure": "a measured one from the Crystallography Open Database"}, "ground_state": {"method": "r²SCAN", "program": "our DFT code", "energy_above_hull_meV_per_atom": 0, "magnetic_order": "none"}, "notes_on_the_results": {"notes": ["The highest energy at which K 3p holds most of the states is −10.83 eV, and the next band begins 5.55 eV above that."]}, "run_times": {"this_property": ["Our DFT code, r²SCAN single point with density of states (48 atoms, 60 k-points, 231-point k-mesh for the density of states): 3.7 min on 16 vCPUs (Intel Xeon)."]}}